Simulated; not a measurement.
{"formula": "Hf2Cu", "space_group": "I4/mmm", "property": "core-level shift in X-ray photoemission", "of": {"line": "Hf 4f", "reference": "hafnium, in space group 194"}, "method": {"name": "r²SCAN without spin–orbit coupling, with a core electron lifted to the Fermi level on one atom in a supercell of 27 atoms, and the valence electrons relaxed (ΔSCF). Our own script subtracts the reference crystal's result", "program": "VASP 6.6.1", "known_error": "In our tests on 43 lines of metals it missed the measured shifts by 0.3 eV on average, and Pd's and Pt's in intermetallics were about 0.6 too high."}, "notes": ["A positive shift is a higher binding energy than the reference's. The initial-state part is from the level's depth in the ground state, and the screening part is positive where the hole is screened less well than in the reference. Satellites, vibrations and surfaces are left out.", "The level's depth is from the crystal's own cell, and the screening part from two runs of the supercell with the same settings, with the hole and without. There the hole's atom is a species of its own, and the others may have softer PAW files.", "The reference was calculated at its measured structure."], "structure": {"cell": {"a": 3.159, "c": 11.143}, "sites": [["Hf", "4e", 0, 0, 0.344], ["Cu", "2a", 0, 0, 0]], "relaxed_in": "r²SCAN", "starting_structure": "a measured one from the Crystallography Open Database"}, "values": {"binding_energy_from_the_fermi_level_eV": 14.13, "binding_energy_shift_eV": -0.07, "initial_state_part_eV": -0.15, "screening_part_eV": 0.08, "counted_from": "the Fermi level", "reference_counted_from": "the Fermi level"}, "ground_state": {"method": "r²SCAN", "program": "our DFT code", "energy_above_hull_meV_per_atom": 0, "magnetic_order": "none"}, "run_times": {"this_property": ["VASP, r²SCAN ground state with its core levels, 2 runs: 29 s (2 atoms, 5,733 k-points) and 66 s (3 atoms, 3,888 k-points) on 16 vCPUs (AMD EPYC).", "VASP, r²SCAN ΔSCF core-level binding energy from a ground state and a core-hole run, 2 runs: 8.0 min (36 atoms, 48 k-points) and 14 min (27 atoms, 75 k-points) on 16 vCPUs (AMD EPYC).", "Together these used 6.2 vCPU-hours.", "Its runs, timed or not, include those on its reference."]}}